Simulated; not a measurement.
{"reaction": "SiHEt3 → SiHEt2 + Et", "what": "Loss of Et from triethylsilane as a radical, in the gas", "ligands": {"Et": "ethyl"}, "about": "Each species is calculated as one uncharged molecule in vacuum, in its lowest form found, whatever its form in a real solid, liquid or vapour. Molecules are chosen to fill series, and some have never been made.", "series": ["Loss of Et from MHEt3 as a radical, in the gas", "Loss of X from SiHX3 as a radical, in the gas", "Loss of Et from SiEtₙH₄₋ₙ as a radical, in the gas"], "method": {"program": "The DFT code, in Gaussian basis sets, with all electrons and scalar relativity (X2C).", "structures": "Shapes, conformers and spins were searched with the learned potential OrbMol-v2. The lowest few of each spin were then relaxed in PBE0-D3(BJ), which also gave the harmonic vibrations. That used x2c-TZVPPall on C and H, and the energies' basis on other atoms.", "energies": "Single points on those structures, each with a search for lower electronic states, in x2c-TZVPPall (quadruple zeta from K on) with added diffuse functions, and with no counterpoise correction. Open shells are unrestricted, and so is a singlet where that lowers it. Each species has the spin that is lowest in ωB97M-V, which is the main method. ωB97M(2) is a double hybrid.", "CCSD(T)": "On restricted Hartree–Fock orbitals, in x2c-TZVPPall, plus MP2's change on going to x2c-QZVPPall with added diffuse functions. Hf to Hg instead have cc-pwCVTZ-PP and cc-pwCVQZ-PP, with core potentials. The valence is correlated, with any shells just under it, and the rest is frozen. It isn't extrapolated to a complete basis.", "thermal_terms": "An ideal gas at 1 bar, of rigid rotors with PBE0-D3(BJ)'s unscaled harmonic vibrations. The entropy of modes under about 100 cm⁻¹ is damped by Grimme's formula. Only one conformer counts, so entropies and free energies of floppy molecules are rough. All the methods share these terms, and the spin–orbit shift.", "charges_and_bond_orders": "Intrinsic charges and spin populations come from the DFT code's own form of intrinsic atomic orbitals, and bond orders are Wiberg–Mayer indices in similar orbitals.", "spin_orbit_coupling": "Only degenerate radicals' first-order lowering is counted, from their PBE0 orbitals, or for a free atom from the DFT code's built-in PBE atom."}, "check_against_measurements": "On 36 measured main-group bond enthalpies (nearly all to H, halogens or alkyls, and none of them to Ga or In), ωB97M-V is off by a mean of 10 kJ/mol (3.1%), and passes the marks that were set beforehand. Its changes between like molecules are 18% off, and 40 of the 40 clear ones have the right sign. The other methods' mean errors are PBE0-D3(BJ) 4.7% on 39, r²SCAN-D4 5.4% on 39, ωB97M(2) 3.3%, CCSD(T) 3.3% on 38. Cases that the two ωB97M functionals were probably fitted to don't count for those.", "check_of_the_search": "Of 139 random reactions that were searched again, with 2.5 times the effort and other random starts, 0 of 263 species and 2 of 32 saddles came out over 4 kJ/mol lower. The largest fall in a barrier was 41 kJ/mol (13%). The reaction enthalpies moved by a mean of 0.1 kJ/mol (0.04%). That leaves out 1 whose repeat hadn't ended.", "products_less_reactants": {"enthalpy_at_298_K_kJ_per_mol": {"ωB97M-V": 370.5, "PBE0-D3(BJ)": 346.4, "r²SCAN-D4": 329.4, "ωB97M(2)": 370.0, "CCSD(T)": 362.8}, "agreement": "The 5 values agree on its sign. They span 41 kJ/mol, or 11% of ωB97M-V's.", "its_parts_kJ_per_mol": {"ωB97M-V electronic energy": 385.9, "spin–orbit shift": 0.0, "PBE0-D3(BJ) zero-point energy": -19.7, "heating to 298 K": 4.2}, "PBE0-D3(BJ)_entropy_at_298_K_J_per_mol_K": 202, "ωB97M-V_Gibbs_energy_at_1_bar_kJ_per_mol": {"298 K": 310, "500 K": 268, "700 K": 227}, "D3(BJ)_dispersion's_part_of_PBE0's_value_kJ_per_mol": 11.8}, "the_broken_bond_in_PBE0-D3(BJ)": {"ligand": "Et", "distances_Å": {"Si–C": 1.882}, "bond_order": 0.89, "relaxed_force_constant_N_per_m": 274, "ligand's_intrinsic_charge_e": -0.28, "ligand's_Bader_charge_e": -0.7, "electronic_energy_to_part_the_unrelaxed_fragments_kJ_per_mol": 400, "their_relaxation_afterwards_kJ_per_mol": {"the rest": -2, "the ligand": -37}}, "ceilings_on_the_rate": {"method": "A rough ceiling, as no path was searched: the equilibrium constant, times the rate at which the two products would rejoin if every collision of hard spheres 5 Å across did so, and at most kT/h. A barrier to rejoining, a change of spin or the need to line up makes the real rate lower, perhaps by powers of ten. It's the forward rate alone, in the high-pressure limit, so a small molecule at a reactor's pressure can be far slower, and a surface far faster. The rates aren't checked against measurements, and an error of 10 kJ/mol changes one 8-fold at 300 °C. The methods share their entropies, whose error can be tenfold too, and isn't in the spread.", "200 °C": {"log10_of_the_rate_per_s": {"ωB97M-V": -20.3, "PBE0-D3(BJ)": -17.7, "r²SCAN-D4": -15.8, "ωB97M(2)": -20.3, "CCSD(T)": -19.5}, "spread_across_methods_in_powers_of_ten": 4.5, "in_ωB97M-V": {"set_by": "the products' parting", "ΔH_kJ_per_mol": 371, "log10_of_the_prefactor_of_exp(−ΔH/RT)_per_s": 20.6}}, "300 °C": {"log10_of_the_rate_per_s": {"ωB97M-V": -13.2, "PBE0-D3(BJ)": -11.0, "r²SCAN-D4": -9.5, "ωB97M(2)": -13.2, "CCSD(T)": -12.5}, "spread_across_methods_in_powers_of_ten": 3.7, "in_ωB97M-V": {"set_by": "the products' parting", "ΔH_kJ_per_mol": 370, "log10_of_the_prefactor_of_exp(−ΔH/RT)_per_s": 20.5}}, "400 °C": {"log10_of_the_rate_per_s": {"ωB97M-V": -8.2, "PBE0-D3(BJ)": -6.3, "r²SCAN-D4": -5.0, "ωB97M(2)": -8.1, "CCSD(T)": -7.6}, "spread_across_methods_in_powers_of_ten": 3.2, "in_ωB97M-V": {"set_by": "the products' parting", "ΔH_kJ_per_mol": 369, "log10_of_the_prefactor_of_exp(−ΔH/RT)_per_s": 20.5}}}, "species": [{"species": "SiHEt3", "name": "triethylsilane", "formula": "C6H16Si", "spin": "singlet", "starts_relaxed": {"by the learned potential": 32, "by DFT, until clearly higher": 3}, "in_PBE0-D3(BJ)": {"bonds_to_the_centre": [{"ligand": "H", "count": 1, "distances_Å": {"Si–H": 1.497}, "bond_order": 0.92, "relaxed_force_constant_N_per_m": 266, "ligand's_intrinsic_charge_e": -0.15}, {"ligand": "Et", "count": 3, "distances_Å": {"Si–C": 1.881}, "bond_order": 0.9, "relaxed_force_constant_N_per_m": 275, "ligand's_intrinsic_charge_e": -0.28}], "angles_degrees": {"C–Si–C": [110, 111], "C–Si–H": [108, 109]}, "centre's_charge_e": {"intrinsic": 0.98, "Bader": 2.78}, "dipole_moment_D": 0.61, "highest_filled_level_eV": -7.83, "orbital_gap_eV": 7.64, "zero_point_energy_kJ_per_mol": 539.5, "entropy_at_298_K_J_per_mol_K": 425, "strongest_harmonic_infrared_bands_[cm⁻¹,km/mol]": [[805, 87], [816, 132], [2157, 150], [3038, 126], [3109, 194]], "atoms_Å": "Si 0.000 0.000 0.000; H -1.104 0.374 -0.939; C -1.422 0.892 2.320; C -0.741 -0.323 1.698; H -1.865 0.659 3.291; H -0.716 1.711 2.473; H -2.221 1.272 1.678; H 0.054 -0.690 2.357; H -1.452 -1.150 1.604; C 1.495 -1.381 -2.014; C 0.839 -1.553 -0.648; H 1.946 -2.310 -2.370; H 0.771 -1.060 -2.766; H 2.285 -0.627 -1.985; H 1.580 -1.879 0.090; H 0.089 -2.351 -0.685; C 2.404 1.188 0.996; C 1.217 1.433 0.068; H 2.979 0.311 0.687; H 2.078 1.013 2.024; H 3.090 2.037 1.013; H 0.673 2.332 0.376; H 1.566 1.636 -0.950"}}, {"species": "SiHEt2", "name": "diethylhydridosilicon", "formula": "C4H11Si", "spin": "doublet", "⟨S²⟩_in_ωB97M-V": 0.751, "starts_relaxed": {"by the learned potential": 32, "by DFT, until clearly higher": 3}, "in_PBE0-D3(BJ)": {"bonds_to_the_centre": [{"ligand": "H", "count": 1, "distances_Å": {"Si–H": 1.497}, "bond_order": 0.94, "relaxed_force_constant_N_per_m": 263, "ligand's_intrinsic_charge_e": -0.13}, {"ligand": "Et", "count": 2, "distances_Å": {"Si–C": 1.886}, "bond_order": 0.93, "relaxed_force_constant_N_per_m": 263, "ligand's_intrinsic_charge_e": -0.25}], "angles_degrees": {"C–Si–C": [112], "C–Si–H": [110]}, "centre's_charge_e": {"intrinsic": 0.63, "Bader": 2.04}, "centre's_intrinsic_spin_population": 0.93, "dipole_moment_D": 0.98, "highest_filled_level_eV": -5.47, "orbital_gap_eV": 3.69, "zero_point_energy_kJ_per_mol": 364.0, "entropy_at_298_K_J_per_mol_K": 371, "strongest_harmonic_infrared_bands_[cm⁻¹,km/mol]": [[706, 55], [794, 94], [2147, 148], [3039, 67], [3108, 56]], "atoms_Å": "Si 0.000 0.000 0.000; H 0.724 1.303 0.135; C -2.695 -0.946 -0.262; C -1.849 0.320 -0.184; H -2.412 -1.561 -1.118; H -2.577 -1.562 0.633; H -3.758 -0.714 -0.359; H -2.163 0.936 0.668; H -2.003 0.941 -1.071; C -0.152 -0.526 2.803; C 0.377 -1.096 1.487; H 0.096 -1.174 3.648; H -1.238 -0.417 2.784; H 0.271 0.459 3.009; H 1.461 -1.235 1.539; H -0.044 -2.089 1.306"}}, {"species": "Et", "name": "ethyl radical", "formula": "C2H5", "smiles": "[CH2]C", "spin": "doublet", "⟨S²⟩_in_ωB97M-V": 0.753}], "run_times": ["search over shapes, conformers and spins, with the learned potential OrbMol-v2, 3 runs (7 to 23 atoms): 14 to 56 s each on 4 vCPUs (AMD EPYC, Intel Xeon).", "PBE0-D3(BJ) relaxations and vibrations, in the DFT code (23 atoms): 107 s on 8 vCPUs (AMD EPYC).", "single points in four functionals, with PBE0's charges and bond orders, in the DFT code (23 atoms): 82 s on 8 vCPUs (AMD EPYC).", "PBE0-D3(BJ) relaxations and vibrations, in the DFT code, 2 runs (7 to 16 atoms): 20 to 171 s each on 4 vCPUs (AMD EPYC).", "single points in four functionals, with PBE0's charges and bond orders, in the DFT code, 2 runs (7 to 16 atoms): 19 to 67 s each on 4 vCPUs (AMD EPYC).", "CCSD(T) in a triple-zeta basis, and MP2 in a quadruple-zeta one, in the DFT code, 2 runs (16 to 23 atoms): 166 to 405 s each on 16 vCPUs (AMD EPYC).", "CCSD(T) in a triple-zeta basis, and MP2 in a quadruple-zeta one, in the DFT code (7 atoms): 9 s on 4 vCPUs (AMD EPYC).", "PBE0-D3(BJ) single points of the two unrelaxed fragments, in the DFT code (16 atoms): 7 s on 4 vCPUs (AMD EPYC)."]}